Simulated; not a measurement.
{"formula": "Ni4CuAl5", "space_group": "P4/mmm", "property": "electric field gradients and quadrupole couplings", "method": {"name": "r²SCAN", "program": "our DFT code", "known_error": "In our tests on 74 crystals, 83 quadrupole couplings of various elements lay typically 10% from the measured ones, and within 25% four times in five, though small ones can be far off."}, "notes": ["The gradients are for atoms at rest. Vzz is the tensor's principal value of largest size. A coupling is the size of eQVzz/h, for the isotope's tabulated quadrupole moment Q (Stone, IAEA, INDC(NDS)-0833, 2021). A site's number counts its element's sites in the structure's order."], "caution": "Some of these results are doubtful; see the notes after them.", "values": {"sites": {"Ni1": {"Vzz_1e21_V_per_m2": 0.51, "asymmetry": 0.0, "isotope": "61Ni", "quadrupole_coupling_size_MHz": 2.0, "highest_NQR_line_MHz": 0.999}, "Ni2": {"Vzz_1e21_V_per_m2": -0.08, "asymmetry": 0.0, "isotope": "61Ni", "quadrupole_coupling_size_MHz": 0.33, "highest_NQR_line_MHz": 0.165}, "Cu": {"Vzz_1e21_V_per_m2": -0.25, "asymmetry": 0.0, "Vzz_axis": "along c", "isotope": "63Cu", "quadrupole_coupling_size_MHz": 1.31, "highest_NQR_line_MHz": 0.655}, "Al1": {"Vzz_1e21_V_per_m2": -0.07, "asymmetry": 0.0, "isotope": "27Al", "quadrupole_coupling_size_MHz": 0.251, "highest_NQR_line_MHz": 0.075}, "Al2": {"Vzz_1e21_V_per_m2": 0.18, "asymmetry": 0.0, "isotope": "27Al", "quadrupole_coupling_size_MHz": 0.639, "highest_NQR_line_MHz": 0.192}, "Al3": {"Vzz_1e21_V_per_m2": 0.08, "asymmetry": 0.0, "isotope": "27Al", "quadrupole_coupling_size_MHz": 0.299, "highest_NQR_line_MHz": 0.09}}}, "structure": {"cell": {"a": 2.877, "c": 14.444}, "sites": [["Ni", "2g", 0, 0, 0.2034], ["Ni", "2g", 0, 0, 0.4012], ["Cu", "1a", 0, 0, 0], ["Al", "1d", 0.5, 0.5, 0.5], ["Al", "2h", 0.5, 0.5, 0.1074], ["Al", "2h", 0.5, 0.5, 0.3033]], "relaxed_in": "r²SCAN", "starting_structure": "a calculated one from the Alexandria database"}, "ground_state": {"method": "r²SCAN", "program": "our DFT code", "energy_above_hull_meV_per_atom": 9, "magnetic_order": "none"}, "notes_on_the_results": {"notes": ["At Cu, a coarser mesh of k-points changes the gradient by 16%.", "By Löwdin's projections, Cu's d orbitals hold 9.71 electrons, and dxy + dx²−y² − (dxz + dyz)/2 − dz² is 0.00, with z along the axis of Vzz. These counts move charge from anions to cations, so they compare only between sites with like neighbours, and to about 0.03 electron. A positive imbalance makes Vzz more positive, but uneven p orbitals, which aren't counted, often outweigh it.", "The gradient at Ni1 and Ni2 is less sure than the known error says. In our repeats of gradients over 0.3 × 10²¹ V/m² that passed our other checks, our DFT code's and VASP's sizes differed by over a quarter at 17 of 48 sites of Ni and 12 of 44 of Ir, against 4% of all others.", "At Ni1, Ni2, Al1, Al2 and Al3, a coarser mesh of k-points may change the gradient by up to a quarter, or by 0.04 × 10²¹ V/m² where it is small."]}, "run_times": {"this_property": ["Our DFT code, r²SCAN single point with electric field gradients (10 atoms, 3,136 k-points): 21 s on 16 vCPUs (AMD EPYC).", "Our DFT code, r²SCAN single point with electric field gradients (10 atoms, 1,452 k-points): 21 s on 4 vCPUs (AMD EPYC).", "Our DFT code, r²SCAN single point (10 atoms, 864 k-points): 18 s on 4 vCPUs (AMD EPYC).", "Together these used 8.2 vCPU-minutes."]}}